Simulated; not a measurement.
{"material": "amorphous As₃₄Sb₈Te₅₈", "nominal_atomic_percent": {"As": 34.0, "Sb": 8.0, "Te": 58.0}, "how_its_cells_were_made": "A learned potential (a NEP) cooled 6 melts of about 100 atoms (starting temperature 1200 K) at 0.7 to 2.1 K/ps, under 0.3 GPa, and another, PET-MAD, annealed them. VASP, in r²SCAN+rVV10 without spin, then relaxed each glass's atoms and volume at 0 K. The melts were cooled under a load, which was chosen to bring six trial glasses near their measured densities. So fast a quench leaves more disorder than a real glass has, and the composition may really crystallise or unmix.", "cells": 6, "density": {"method": "The volume that VASP's r²SCAN+rVV10 gave after the learned potential's quench.", "known_error": "It was about 4% under the measured density in 32 chalcogenide glasses and films.", "g_per_cm3": 5.55}, "thermal_conductivity": {"method": "Calculated by the harmonic theory of Allen and Feldman, in r²SCAN+rVV10 without spin, by our plane-wave PAW DFT code. That relaxed each cell's atoms again at its volume, to 0.003 eV/Å, and found its force constants by perturbation theory, at 300 eV and Γ. They were interpolated to 4×4×4 wavevectors, with the long-ranged forces of the Born charges. Those forces are left out in cells 1, 2, 3, 4 and 5, where the filled and empty levels at that k-point, which may be a defect's, lie within 0.5 eV, and the levels there are smeared by 0.05 eV. A mode's diffusivity sums its couplings to the others by the heat flux, and we gave that sum's delta function a Gaussian's standard deviation of 0.29 to 0.3 meV, which is four spacings of the lower half of the modes. The modes have Bose–Einstein statistics, and the structure is frozen at every temperature. Anharmonicity, the long free paths of sound waves, any electrons' heat and a film's interfaces are left out.", "known_error": "It usually reads low, and it failed its check on changes. For about 35 chalcogenide glasses and films at room temperature, it gave a median of about 0.75 of the measured value, and 0.6 to 1.15 for eight in ten. Most bulk selenides read about 0.7, as did Ge₂Sb₂Te₅, the best-measured film, while one laboratory's films and two Te-rich glasses mostly read high. It followed the changes among bulk Ge–Ga–Se glasses, but among like tellurides it did worse than assuming none. Other temperatures are unchecked, and many such glasses soften or crystallise below 600 K.", "numerical_tests": "In tests on about ten chalcogenide cells, another k-point moved the value at 300 K by up to 4%, and the recommended 500 eV by about 1% at most. Leaving out the Born charges' forces lowered it by 2 to 6%. VASP's force constants, with our own sum, gave 7% more in one cell. Twice the atoms moved GeSe₂'s by −1 ± 3%.", "cautions": ["Some of these results are doubtful; see the notes after them."], "at_300_k_w_per_m_k": 0.14, "its_standard_error_over_the_cells": 0.004, "by_cell_at_300_k_w_per_m_k": {"1": 0.146, "2": 0.133, "3": 0.146, "4": 0.152, "5": 0.131, "6": 0.133}, "thermal_diffusivity_at_300_k_mm2_per_s": 0.114, "by_temperature_w_per_m_k": {"100 K": 0.133, "150 K": 0.137, "200 K": 0.139, "250 K": 0.14, "300 K": 0.14, "400 K": 0.141, "500 K": 0.141, "600 K": 0.141}, "notes_on_the_results": {"cautions": ["In cells 1, 3, 4 and 5, some interpolated modes away from Γ are imaginary, and are left out."]}}, "minimum_thermal_conductivity": {"method": "Cahill and Pohl's formula, for comparison, with the speeds of sound from Voigt's averages of VASP's r²SCAN+rVV10 elastic constants. For those a learned potential proposed how the ions follow a strain.", "known_error": "It reads high. For about 35 chalcogenides, the value at 300 K was a median 1.3 times the measured one, and 1.1 to 2.1 for eight in ten. Such cells' Young's moduli average about 14% under the measured ones, so the speeds are probably a little low.", "longitudinal_and_transverse_speeds_km_per_s": [2.27, 1.21], "at_300_k_w_per_m_k": 0.25, "at_high_temperature_w_per_m_k": 0.26}, "thermodynamics": {"method": "Our harmonic sums over the same r²SCAN+rVV10 modes of our DFT code, at constant volume.", "known_error": "They weren't checked against measurements. They leave out anharmonicity, expansion, the glass transition and the configurational entropy.", "heat_capacity_j_per_g_k": {"100 K": 0.182, "150 K": 0.204, "200 K": 0.214, "250 K": 0.219, "300 K": 0.222, "400 K": 0.224, "500 K": 0.226, "600 K": 0.226}, "vibrational_entropy_at_300_k_j_per_k_and_mole_of_atoms": 47.5, "zero_point_energy_mev_per_atom": 19.9}, "vibrations": {"method": "Our sums over the same harmonic r²SCAN+rVV10 modes and Allen–Feldman diffusivities of our DFT code, with the cells pooled. A participation ratio is 1 where all atoms share a mode's energy equally.", "known_error": "They weren't checked against measurements. In four cells of various glasses, VASP's wavenumbers agreed within about 5 cm⁻¹ (root mean square). So small a cell describes the lowest band poorly, and overstates a localised mode's participation ratio.", "columns": ["per cent of the modes", "their mean diffusivity in mm²/s", "per cent of the conductivity at 300 K", "their mean participation ratio at Γ", "per cent of the infrared intensity at Γ, by the Born charges of cell 6"], "by_wavenumber_per_cm": {"0 to 20": [3.4, 0.509, 15.8, 0.41, 1.0], "20 to 40": [12.1, 0.263, 28.7, 0.46, 4.8], "40 to 60": [15.4, 0.179, 24.9, 0.45, 7.7], "60 to 80": [14.1, 0.123, 15.6, 0.42, 11.2], "80 to 100": [10.2, 0.08, 7.2, 0.33, 11.8], "100 to 120": [6.3, 0.039, 2.2, 0.18, 9.4], "120 to 140": [4.4, 0.033, 1.3, 0.11, 15.1], "140 to 160": [6.9, 0.025, 1.5, 0.12, 15.6], "160 to 180": [7.4, 0.017, 1.1, 0.11, 10.7], "180 to 200": [8.6, 0.016, 1.2, 0.1, 7.5], "200 to 220": [5.9, 0.009, 0.4, 0.07, 2.5], "220 to 240": [3.6, 0.006, 0.2, 0.05, 0.6], "240 to 260": [1.6, 0.001, 0.0, 0.03, 2.0]}}, "notes_on_the_results": {"remarks": ["1 of the 6 melts showed Bragg peaks at first, and ended amorphous only when cooled again, faster."]}, "run_times": ["r²SCAN+rVV10 relaxation, perturbation theory and Allen–Feldman sums in our DFT code, 5 runs (100 atoms): 2,702 to 2,987 s each on 16 vCPUs (AMD EPYC).", "r²SCAN+rVV10 relaxation, perturbation theory with a field and Allen–Feldman sums in our DFT code (100 atoms): 3,004 s on 16 vCPUs (AMD EPYC)."]}